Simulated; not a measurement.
{"formula": "KAlSiS4", "space_group": "I-4", "property": "refractive index and optical absorption", "method": {"name": "r²SCAN+rVV10 by independent particles, moved to HSE06's gap, without excitons, local fields, phonons or spin–orbit coupling", "program": "dft", "known_error": "In our tests on 54 crystals with direct gaps over 1.2 eV, it missed the refractive index measured below the gap by 3% on average, while Abbe numbers were about a quarter too high, and absorption near the edge was often only half the measured."}, "notes": ["Coordinates of k are in the reciprocal axes of the conventional cell.", "The remaining notes are on the crystal's structure and ground state.", "The gap in r²SCAN+rVV10 is typically 20 to 30% too narrow, by our tests."], "caution": "The crystal's structure or ground state is in some doubt; see the notes after the results.", "structure": {"cell": {"a": 6.522, "c": 8.387}, "sites": [["K", "2a", 0, 0, 0], ["Al", "2b", 0, 0, 0.5], ["Si", "2c", 0, 0.5, 0.25], ["S", "8g", 0.1585, 0.2491, 0.3595]], "relaxed_in": "r²SCAN+rVV10", "starting_structure": "a calculated one from the Alexandria database"}, "values": {"refractive_index_at_long_wavelengths": 2.01, "electronic_permittivity": 4.05, "refractive_index_at_589_nm": 2.07, "refractive_index_at_589_nm_by_polarisation": {"across c": 2.11, "along c": 2.0}, "birefringence_at_long_wavelengths": 0.105, "birefringence_at_589_nm": 0.114, "abbe_number": 24, "onset_of_direct_absorption_at_1_per_μm_eV": 5.1, "onset_above_band_gap_eV": 0.09, "onset_of_direct_absorption_at_10_per_μm_eV": 5.28, "direct_absorption_at_589_nm_per_μm": 0, "efficiency_of_an_ideal_solar_cell_0.5_μm_thick_by_direct_absorption_percent": 0.0}, "ground_state": {"method": "r²SCAN+rVV10", "program": "dft", "energy_above_hull_meV_per_atom": 108, "magnetic_order": "none"}, "notes_on_the_results": {"notes": ["Every transition is moved up by 0.72 eV, which makes the least direct gap 5.10 eV, as in HSE06. The band gap in HSE06 is 5.00 eV, and without phonons nothing is absorbed between the two.", "The transition across r²SCAN+rVV10's least direct gap, at a point near k = (0.75, 0, 0), is weak: its Kane energy 2|p|²/m is 0.21 eV, as a mean over polarisations (0.15 across c and 0.33 along c). The first transition at that point whose mean Kane energy is 1 eV or more lies 1.05 eV higher.", "The polarisations' onsets lie close together: their spread, from where one reaches 1 per μm to where all do, is 0.02 eV.", "Up to 12 eV, the mean ε₂, smoothed by 0.1 eV, has peaks of 9.2 at 6.1 eV and 7.0 at 8.7 eV.", "The onsets share the error of HSE06's gap. In our tests on crystals other than halides to which it gave 4 to 6 eV, HSE06 missed 14 measured band gaps by 0.4 eV on average, nearly always too narrow, and 28 edges of absorption by as much, either way.", "The remaining notes are on the crystal's structure and ground state.", "The crystal lies 108 meV per atom above another structure of this formula, one from our own calculations in space group P4/nbm."]}, "run_times": {"this_property": ["HSE06 single point with band energies (7 atoms, 3×3×3 k-mesh, bands at 7 k-points): 7 s on 16 vCPUs (AMD EPYC).", "r²SCAN+rVV10 single point with independent-particle optics (7 atoms, 108 k-points, 53 bands, k·p interpolation between the k-points): 14 s on 4 vCPUs (AMD EPYC).", "r²SCAN+rVV10 single point with independent-particle optics (7 atoms, 108 k-points, 1 k-point for the optics, 17 empty bands): 9 s on 4 vCPUs (AMD EPYC).", "Together these used 3.4 vCPU-minutes."]}}